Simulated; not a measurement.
{"formula": "Lu2SiO5", "space_group": "C2/c", "property": "point defect", "of": {"defect": "Cl on O's site", "site": ["O", "8f", 0.0177, 0.0969, 0.8976]}, "method": {"name": "DD-RSH-CAM supercell at one k-point, with the atoms held where r²SCAN left them after a search in PBEsol, and corrected for its size", "program": "VASP 6.6.1, with our DFT code for the band gap and the permittivities, and pydefect 0.10.1 for the correction", "known_error": "Seventeen donors' levels were 0.19 eV from measured ones on average, but the six deeper than 0.1 eV were 0.4 off and the worst 1.7."}, "notes": ["VASP then ran DD-RSH-CAM on four of the defect's structures and on the perfect cell, with the atoms held. Those are the states that were stable in r²SCAN or might become so, and the hybrid hasn't tested any other charge. The valence-band top is the perfect cell's highest level, moved by r²SCAN's step from its k-point to the true top, and the gap of 8.0 eV is DD-RSH-CAM's by our DFT code. DD-RSH-CAM's share of exact exchange falls from 100% at short range to 30% at long range, which is the inverse of the crystal's electronic permittivity, and is half way between at 0.3 Å.", "Only the nearest neighbours are listed, so longer bonds may be left out.", "The remaining notes are on the crystal's structure and ground state.", "The gap in r²SCAN is typically 20 to 30% too narrow, by our tests."], "caution": "Some of these results are doubtful; see the notes after them.", "values": {"host_band_gap_eV": 8.03, "stable_charges": [1, 0, -1], "transition_levels": [{"charges": "+1/0", "above_valence_band_eV": 7.16, "below_conduction_band_eV": 0.87}, {"charges": "0/-1", "above_valence_band_eV": 7.31, "below_conduction_band_eV": 0.72}]}, "structure": {"cell": {"a": 14.256, "b": 6.641, "c": 10.225, "beta": 122.16}, "sites": [["Lu", "8f", 0.0371, 0.2438, 0.4675], ["Lu", "8f", 0.1408, 0.1225, 0.8371], ["Si", "8f", 0.1823, 0.4076, 0.3067], ["O", "8f", 0.0177, 0.0969, 0.8976], ["O", "8f", 0.0889, 0.4918, 0.1367], ["O", "8f", 0.1203, 0.2108, 0.325], ["O", "8f", 0.2018, 0.1502, 0.6769], ["O", "8f", 0.202, 0.4281, 0.9367]], "relaxed_in": "r²SCAN", "starting_structure": "a measured one from the Crystallography Open Database"}, "ground_state": {"method": "r²SCAN", "program": "our DFT code", "energy_above_hull_meV_per_atom": 0, "magnetic_order": "none"}, "notes_on_the_results": {"notes": ["Charges from +1 to −1 were calculated, in a supercell of 96 atoms whose images lie 10.2 Å apart. There, at one mean-value k-point, away from Γ, VASP relaxed 13 defect structures with PBEsol, and then, with r²SCAN, the best at each charge that the defect held. A relaxation stops, often at its first step in the second functional, once it is predicted to gain under 4 meV more in the first or 8 meV in the second, and that gain is counted. One that runs out of steps may have up to 50 meV left. The size correction (after Kumagai and Oba) uses a static permittivity of 9.4 to 12.2 by axis. Of three sites it is on the one that is lowest at a charge of +1, by 1.14 and 1.44 eV in PBEsol. Its other charges were started only there, and on another site its levels may differ. Of the five sites that O has, only three were calculated.", "As the Fermi level rises through the gap, the defect's charge goes from +1 to 0, then −1. (+1/0) lies 7.16 eV above the valence-band top and 0.87 eV below the conduction-band bottom. (0/−1) lies 7.31 eV above the valence-band top and 0.72 eV below the conduction-band bottom.", "Counting from the valence-band top, the study from r²SCAN's energies, in HSE06's gap of 6.3 eV, has (+1/0) at 5.45 eV; (0/−1) unsettled at 6.01 eV. That puts (+1/0) 0.80 eV below HSE06's conduction-band bottom. That study's energy at a charge of 0 isn't plain r²SCAN's, whose self-interaction tends to spread a carrier. The trapped electron's energy is taken from its orbital, as calculated in the same structure without that carrier. Not all of that study's levels are settled.", "At a charge of +1, it has 4 Lu at 2.56 to 2.79 Å and 7 O at 2.85 to 3.10 Å, where O had 4 Lu at 2.15 to 2.34 Å and 6 O at 2.72 to 3.12 Å, and lies 0.5 Å off the site. At a charge of 0, with one unpaired electron and 35% of the atoms' spin on one Lu, it has 4 Lu at 2.57 to 2.80 Å and 7 O at 2.90 to 3.14 Å, where O had 4 Lu at 2.15 to 2.34 Å and 6 O at 2.72 to 3.28 Å, and lies 0.5 Å off the site, and one Lu atom has moved 0.9 Å away from the defect's site. At a charge of −1, it has 4 Lu at 2.57 to 2.80 Å and 8 O at 2.90 to 3.11 Å, where O had 4 Lu at 2.15 to 2.34 Å and 6 O at 2.72 to 3.12 Å, and lies 0.6 Å off the site, and one O atom has moved 1.3 Å towards the defect's site.", "At a charge of −1, DD-RSH-CAM leaves a force of 0.8 eV/Å, net of any in the perfect cell, on an atom, so that state might gain up to some tenths of an eV by relaxing. With self-interaction taken out, the study in r²SCAN traps an electron 0.80 eV from the conduction-band bottom, at a charge of 0. Methods can differ by half an eV or more on such a carrier, even on one structure.", "At a charge of −1 the extra electrons spread widely from each of the search's usual starting structures that settled in PBEsol, whose conduction band lies too low. So four distorted starting structures were relaxed again at a k-point where that band lies 0.77 eV higher. The lowest structure that kept those electrons localised was relaxed in r²SCAN at the usual k-point, and kept them there too.", "The charge 0 is stable by only 0.07 eV, which is within this method's error, so it may not be stable at all. In our tests on nine oxides of Zn, Cd or main-group metals, DD-RSH-CAM's gap was always wider than the measured one, by 0.7 eV on average. So this gap may be too wide, and levels may lie nearer one edge or both than is given.", "The remaining notes are on the crystal's structure and ground state.", "An estimate puts this formula's other structure higher. It rests on a stored DFT result in our DFT code's r²SCAN."]}, "run_times": {"this_property": ["Our DFT code, r²SCAN DFPT permittivity and Born charges with their ground state (32 atoms, 30 k-points, further k-points of its own for the field's response): 50 s on 16 vCPUs (AMD EPYC).", "Our DFT code, RPA@r²SCAN dielectric matrix at one q-point with its ground state (32 atoms, 3 k-points, 1,709 empty bands, 150 eV screening cutoff): 61 s on 16 vCPUs (AMD EPYC).", "Our DFT code, DD-RSH-CAM single point (32 atoms, 16 k-points): 2.3 min on 16 vCPUs (AMD EPYC).", "Our DFT code, r²SCAN single point (32 atoms, 30 k-points): 24 s on 4 vCPUs (AMD EPYC).", "Our DFT code, HSE06 single point (32 atoms, 16 k-points): 1.9 min on 16 vCPUs (AMD EPYC).", "Our DFT code, r²SCAN single point with band energies (32 atoms, 60 k-points, bands at 4 k-points): 16 s on 16 vCPUs (AMD EPYC).", "Our DFT code, r²SCAN DFPT Γ-point phonons, permittivity and Born charges with their ground state (32 atoms, 30 k-points, further k-points of its own for the field's response): 1.9 min on 16 vCPUs (AMD EPYC).", "pydefect, finite-size charge corrections, 23 runs: 2 to 5 s each on 4 vCPUs, summing to 64 s.", "Its runs, timed or not, include those on the perfect crystal, and the semilocal search for the defect's structures."]}}